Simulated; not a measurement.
{"material": "amorphous Sn₅₅Ga₃₅In₁₀ oxide", "family": "amorphous oxide semiconductors", "design": {"base": "Sn", "second": "In", "second_percent": 10, "third": "Ga", "third_percent": 35, "fourth": null, "fourth_percent": 0}, "nominal_atomic_percent": {"Ga": 12.61, "In": 3.6, "O": 63.96, "Sn": 19.82}, "method": "One cell of this glass, which learned potentials quenched from the melt and DFT then relaxed. One cell's values scatter about the glass's. Springs kept the hot anions from pairing. So fast a quench leaves more disorder than a real glass has, and the composition may really crystallise or unmix. VASP then calculated the cells in r²SCAN+rVV10 at one k-point, without spin. A cell counts as relaxed if no force is over 0.15 eV/Å. A learned potential proposes how the ions follow a strain or a field, and directions in which it slides are pinned. That can leave one cell's modulus a fifth too high. The moduli are Voigt's averages, an upper bound. Neighbours are counted within 1.32 times the cation's usual distance to its three nearest anions, and their means are over the cations. The mean bond length averages each kind of bond's median. The formation energy is from the elements' crystals and molecules, whose runs had their own cutoff and k-meshes, with no correction. The electrons' responses are plain r²SCAN's. The spectrum is of independent electrons on a finer mesh, with the empty bands raised by HSE06's shift. Tauc's line is fitted where α is 30,000 to 200,000 per cm, and no gap is given where it ends well below the cells' lowest transitions. The index is at 633 nm, from ε∞ in a finite field, with that spectrum's dispersion.", "check_against_measurements": {"summary": "Against measurements on dense films and bulk glasses of oxides and oxynitrides, this method's mean error, and its root-mean-square error in a change, were: density 1% low and 5% (45 cases); Young's modulus 18% low and 21% (29 cases); index 1% high and 3% (34 cases); dielectric constant κ 3% low and 37% (76 cases); Tauc gap 13% low and 23% (31 cases, and 1 with no value). Over amorphous materials of all sorts, they were 1% high and 2% for 50 bond lengths, and 1% high and 13% for 53 coordination numbers. No formation energy or thermal conductivity was compared.", "properties": {"density": {"bar": "met", "least_change_taken_as_resolved": "12%"}, "Young's modulus": {"bar": "missed, with an error in a change of 21% (23% among films), against a bar of 11% and 64% for predicting no change", "least_change_taken_as_resolved": "26%"}, "refractive index": {"bar": "missed, with an error in a change of 4.1% among films, against a bar of 3.5% and 19% for predicting no change", "least_change_taken_as_resolved": "7%"}, "dielectric constant κ": {"bar": "missed, with an error in a change of 37% (45% among films), against a bar of 15% and 90% for predicting no change", "least_change_taken_as_resolved": "57%"}, "mean bond length": {"bar": "missed, with an error in a change of 2.7% among films, against a bar of 2% and 22% for predicting no change", "least_change_taken_as_resolved": "4%"}, "mean coordination number": {"bar": "missed, with an error in a change of 13% (15% among films), against a bar of 10% and 69% for predicting no change", "least_change_taken_as_resolved": "17%"}}}, "atoms_in_the_cell": {"Ga": 12, "In": 4, "O": 62, "Sn": 19}, "density_g_per_cm3": 6.186, "youngs_modulus_gpa": 120.19, "mean_coordination": 5.371, "mean_bond_length_angstrom": 2.028, "formation_energy_ev_per_atom": -1.833, "bulk_modulus_gpa": 113.974, "shear_modulus_gpa": 45.381, "failures": [], "structure_from_the_learned_potential": {"cubic_cell_side_angstrom": 10.703, "positions_angstrom": {"Ga": [[5.685, 4.736, 1.548], [1.697, 3.796, 0.751], [0.861, 1.155, 2.285], [1.212, 9.41, 0.469], [8.681, 5.527, 2.567], [6.712, 7.121, 8.715], [6.241, 3.334, 7.07], [5.465, 6.12, 5.88], [10.692, 3.195, 7.383], [2.851, 0.557, 4.475], [6.573, 0.864, 4.926], [3.587, 7.592, 7.606]], "In": [[9.789, 0.893, 5.413], [9.566, 9.318, 2.416], [4.302, 4.664, 9.593], [9.336, 8.833, 8.947]], "O": [[9.581, 9.471, 4.628], [3.677, 9.811, 3.592], [1.801, 7.135, 6.952], [10.112, 8.831, 0.326], [4.412, 3.96, 2.891], [6.055, 1.564, 6.523], [6.777, 4.558, 5.874], [6.308, 2.935, 1.781], [9.491, 7.151, 2.181], [2.642, 1.56, 2.888], [3.073, 9.366, 0.145], [0.678, 2.264, 0.824], [9.074, 5.217, 0.52], [3.297, 9.343, 8.182], [1.665, 4.08, 5.069], [0.954, 10.031, 2.225], [9.562, 3.045, 5.829], [8.063, 1.337, 3.967], [4.113, 5.554, 0.821], [6.287, 4.671, 10.377], [7.829, 5.548, 8.229], [9.492, 0.67, 1.603], [10.355, 5.062, 7.183], [9.955, 3.045, 9.067], [0.567, 1.437, 6.947], [10.58, 7.128, 9.161], [8.333, 2.414, 0.16], [5.992, 10.535, 9.25], [5.433, 7.618, 10.129], [5.336, 1.1, 3.521], [1.94, 9.912, 5.562], [4.589, 3.62, 7.835], [3.501, 6.707, 3.145], [8.132, 0.071, 6.412], [0.242, 1.757, 3.901], [4.853, 0.445, 1.002], [4.024, 4.93, 5.448], [8.823, 0.173, 9.177], [3.334, 1.621, 5.832], [1.813, 3.913, 7.921], [3.044, 6.445, 9.159], [9.364, 7.495, 6.412], [9.122, 3.695, 2.704], [4.274, 7.71, 5.799], [6.887, 6.016, 2.191], [1.133, 7.529, 4.257], [1.607, 7.527, 0.923], [1.29, 4.411, 2.52], [9.453, 5.466, 4.401], [6.406, 9.71, 4.631], [3.406, 3.104, 0.353], [5.237, 6.483, 7.727], [7.351, 2.749, 8.398], [7.092, 6.93, 5.367], [3.062, 1.214, 8.706], [1.017, 5.101, 10.375], [7.432, 8.626, 7.78], [5.032, 8.208, 1.84], [7.999, 7.526, 10.115], [0.099, 9.502, 7.459], [0.828, 0.041, 9.804], [7.393, 9.342, 1.987]], "Sn": [[5.507, 9.944, 2.686], [8.185, 4.133, 9.741], [8.106, 2.094, 2.118], [10.48, 6.698, 0.422], [3.592, 7.423, 0.468], [2.886, 4.95, 3.67], [0.389, 8.325, 5.874], [6.81, 7.694, 0.964], [2.989, 8.154, 4.372], [7.235, 0.733, 8.103], [4.37, 2.153, 1.966], [10.568, 3.752, 4.156], [1.734, 0.004, 7.781], [8.583, 5.582, 6.257], [4.136, 10.629, 9.73], [3.092, 3.421, 6.485], [7.82, 8.769, 5.771], [1.151, 5.825, 8.385], [10.017, 1.372, 10.278]]}}, "structure_relaxed_by_dft": {"cubic_cell_side_angstrom": 10.684, "positions_angstrom": {"Ga": [[5.671, 4.731, 1.56], [1.703, 3.792, 0.744], [0.844, 1.15, 2.279], [1.214, 9.398, 0.479], [8.671, 5.509, 2.56], [6.703, 7.11, 8.702], [6.232, 3.329, 7.049], [5.459, 6.108, 5.852], [10.674, 3.195, 7.373], [2.814, 0.56, 4.453], [6.558, 0.856, 4.926], [3.595, 7.584, 7.588]], "In": [[9.771, 0.885, 5.409], [9.547, 9.302, 2.419], [4.307, 4.662, 9.575], [9.328, 8.824, 8.934]], "O": [[9.566, 9.445, 4.621], [3.662, 9.799, 3.569], [1.802, 7.126, 6.928], [10.086, 8.824, 0.332], [4.392, 3.954, 2.898], [6.016, 1.549, 6.523], [6.773, 4.543, 5.837], [6.293, 2.927, 1.773], [9.479, 7.142, 2.188], [2.634, 1.574, 2.867], [3.072, 9.351, 0.14], [0.689, 2.254, 0.806], [9.066, 5.204, 0.529], [3.314, 9.345, 8.15], [1.652, 4.066, 5.078], [0.963, 10.001, 2.249], [9.526, 3.045, 5.822], [8.056, 1.317, 3.958], [4.099, 5.544, 0.819], [6.288, 4.686, 10.364], [7.816, 5.531, 8.206], [9.49, 0.668, 1.607], [10.343, 5.062, 7.176], [9.944, 3.048, 9.061], [0.561, 1.436, 6.936], [10.566, 7.122, 9.149], [8.31, 2.403, 0.161], [5.983, 10.519, 9.253], [5.42, 7.626, 10.11], [5.324, 1.105, 3.515], [1.917, 9.893, 5.546], [4.584, 3.62, 7.825], [3.49, 6.694, 3.12], [8.108, 0.073, 6.394], [0.264, 1.745, 3.918], [4.846, 0.442, 1.0], [4.013, 4.917, 5.444], [8.808, 0.178, 9.153], [3.306, 1.601, 5.834], [1.818, 3.91, 7.919], [3.042, 6.452, 9.143], [9.344, 7.476, 6.412], [9.104, 3.666, 2.704], [4.27, 7.697, 5.771], [6.877, 6.013, 2.202], [1.127, 7.49, 4.238], [1.605, 7.51, 0.932], [1.278, 4.406, 2.518], [9.447, 5.459, 4.391], [6.392, 9.676, 4.612], [3.417, 3.094, 0.344], [5.231, 6.464, 7.707], [7.345, 2.741, 8.38], [7.084, 6.92, 5.334], [3.048, 1.23, 8.694], [1.018, 5.103, 10.356], [7.402, 8.626, 7.761], [5.023, 8.182, 1.856], [7.993, 7.51, 10.101], [0.099, 9.484, 7.444], [0.826, 0.036, 9.778], [7.382, 9.344, 1.968]], "Sn": [[5.497, 9.932, 2.677], [8.173, 4.123, 9.726], [8.079, 2.073, 2.115], [10.465, 6.689, 0.429], [3.584, 7.412, 0.473], [2.869, 4.947, 3.678], [0.385, 8.304, 5.854], [6.799, 7.681, 0.966], [2.978, 8.141, 4.348], [7.215, 0.726, 8.09], [4.365, 2.152, 1.961], [10.55, 3.74, 4.152], [1.736, 0.005, 7.756], [8.573, 5.561, 6.241], [4.125, 10.624, 9.714], [3.086, 3.403, 6.484], [7.806, 8.75, 5.758], [1.158, 5.825, 8.37], [10.001, 1.371, 10.255]]}}, "run_times": ["melt and quench on the learned potential PET-MAD-S 1.6 (with VASP's single points, to correct its pressure), 6 runs (97 to 100 atoms): 2,234 to 3,789 s each on 16 vCPUs (AMD EPYC, Intel Xeon).", "r²SCAN+rVV10 relaxation in VASP, 6 runs (97 to 100 atoms): 957 to 6,538 s each on 16 vCPUs (AMD EPYC, Intel Xeon).", "r²SCAN response to a field in VASP, 4 runs (97 to 100 atoms): 2,031 to 2,718 s each on 16 vCPUs (AMD EPYC).", "r²SCAN+rVV10 force constants in VASP, 4 runs (97 to 100 atoms): 1,486 to 2,243 s each on 16 vCPUs (AMD EPYC).", "r²SCAN+rVV10 elastic constants in VASP, 6 runs (97 to 100 atoms): 2,847 to 3,547 s each on 16 vCPUs (AMD EPYC, Intel Xeon).", "HSE06 levels in VASP, 4 runs (97 to 100 atoms): 253 to 455 s each on 16 vCPUs (AMD EPYC).", "r²SCAN optical spectrum in VASP, 4 runs (97 to 100 atoms): 1,447 to 3,765 s each on 16 vCPUs (AMD EPYC)."]}